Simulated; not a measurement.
{"material": "amorphous SiO₂/largely crystalline HfO₂ with an oxide layer of Pb", "family": "dipole layers between amorphous silica and largely crystalline hafnia", "design": {"dopant": "Pb", "codopant": null, "share": 50}, "added_cations_1e14_per_cm2": {"Pb": 7.26}, "method": "Learned potentials made this structure. NEP89 quenched the two films, and PET-MAD relaxed them, and then, with every mass set to 25 u, melted the middle of the stack at 5000 K, held it at 3200 K for 4.5 ps, cooled it to 1400 K in 9 ps and then to 100 K, and relaxed it. r²SCAN at 500 eV (PAW, Γ point, dipole correction) then relaxed it for up to 12 steps, towards 0.12 eV/Å. Atoms tagged 0 stayed where the potentials put them, and those tagged 2 moved as one body. The undoped stacks' and crystalline oxides' values were calculated beforehand in the DFT code, with the same PAW files. A threshold shift is the vacuum step of a blank, which is the same stack with a layer of HfO₂, less this stack's.", "check_against_measurements": "This method missed its check: for six elements, differences between mean shifts were 0.32 V off, where 0.25 was allowed and predicting no change gives 0.44. That supports a large change's direction, and not its size. The other quantities are unchecked. No measured shift was compared for Pb.", "limits": "There is no silicon channel, gate metal or fixed charge, and the layer was put at the interface by hand. The potentials have no explicit long-range electrostatics. PET-MAD's energies favour large dipoles more than r²SCAN's do, so it probably exaggerates differences between layers. The slab's free faces can set its gap. The melt's height is fixed by an assumed volume for each oxide, which the added thickness mostly repeats.", "note": "This is one small glass. Its step scatters from glass to glass by 0.6 to 1.2 V, depending on the layer, so only the mean of many is a prediction. A state's shares are as the DFT code divides it among the atoms, and another division would give other shares.", "zero_of_the_shifts": "The blank only adds HfO₂ to HfO₂, which should shift nothing, yet its vacuum step lies 0.26 ± 0.05 V from that of the stack with no layer, for an unknown cause. So the zero of these shifts is unsure by about that much, and those from the blank were mostly more negative than the measured ones.", "threshold_shift_of_all_cells_V": {"mean": -0.876, "standard_error": 0.071, "cells": 128, "mean_from_the_stack_with_no_layer": -0.611}, "r2SCAN": {"vacuum_step_hafnia_less_silica_eV": -0.302, "slab_gap_eV": 3.474, "highest_filled_state_shares": {"O": 0.75, "Si": 0.02, "Hf": 0.02, "Pb": 0.22}, "lowest_empty_state_shares": {"O": 0.35, "Si": 0.01, "Hf": 0.01, "Pb": 0.62}, "threshold_shift_V": -0.664, "largest_force_left_eV_per_angstrom": 0.11, "dopants": {"Pb": {"effective_coordination_number": 2.99, "oxygen_bond_angstrom": 2.294, "share_of_its_oxygens_on_Si": 0.57, "share_of_its_oxygens_on_Hf": 0.52}}, "Si_O_Si_bridges": 42, "oxygens_on_one_Si": 12, "O_O_bonds": 0}, "HSE06_on_that_structure": {"vacuum_step_hafnia_less_silica_eV": -0.369, "slab_gap_eV": 4.241}, "structure_from_the_learned_potentials": {"cell_angstrom": [10.5, 10.5, 30.0], "elements": "O Si Si Si O O O Si O O O O O O O Si O O Si Si O O Si O O Si O O Si O Si O Si O Si O O O Si O O O O O Si Si O O O Si O O O O Si O O Si O O O O O Si O Si O Si Si Si O O O O Hf O O O Hf Hf O Hf O Hf Hf O O Hf O O O O Hf O O O O Hf Hf O O O Hf O O Hf O O O O Hf O Hf Hf O O Hf Hf Hf O O O O O O O O O Hf O O Hf Hf Hf Hf O O O O Hf O O O O O Pb O O Pb O O Pb Pb O O Pb Pb Pb O Pb", "tags": "0001010110010101001110110111000101111000000100001001010101111010110001011212121111122222121211121222222211212221121212112122121111212212112221111111111111111111", "positions_angstrom": [[7.743, 0.365, 5.781], [9.655, 6.299, 8.4], [7.18, 1.645, 6.656], [0.361, 6.529, 11.033], [1.966, 5.513, 5.983], [2.916, 3.977, 9.968], [10.245, 7.582, 7.615], [2.798, 8.085, 9.886], [1.665, 0.978, 11.251], [6.762, 8.245, 5.587], [7.498, 1.3, 8.234], [9.946, 10.324, 10.465], [8.402, 5.485, 7.749], [3.156, 0.316, 13.195], [0.429, 5.288, 8.322], [8.598, 10.256, 11.36], [3.124, 0.401, 7.008], [3.268, 7.054, 7.746], [2.554, 1.642, 12.412], [3.77, 4.046, 11.376], [7.1, 5.914, 12.625], [9.973, 4.476, 6.03], [6.602, 4.41, 12.255], [6.705, 0.242, 17.163], [5.882, 6.712, 7.574], [0.647, 4.137, 12.998], [0.213, 7.561, 12.226], [7.303, 10.175, 10.327], [1.796, 0.036, 7.878], [5.55, 1.588, 6.457], [4.544, 6.226, 8.332], [4.276, 7.091, 9.768], [3.195, 3.532, 8.424], [9.522, 6.596, 9.992], [8.967, 2.699, 11.798], [9.644, 3.405, 13.101], [1.622, 7.004, 10.091], [1.057, 1.199, 8.772], [6.973, 10.341, 8.783], [4.412, 6.795, 5.447], [4.245, 4.676, 7.95], [9.366, 8.758, 5.595], [4.045, 2.17, 8.533], [5.339, 4.469, 11.202], [7.913, 9.271, 6.176], [8.308, 4.665, 6.352], [7.144, 5.593, 5.548], [2.264, 9.379, 8.923], [3.837, 2.481, 11.897], [2.872, 6.86, 6.168], [5.365, 10.351, 8.425], [6.394, 3.696, 13.71], [7.734, 9.245, 7.824], [3.059, 8.84, 11.296], [6.051, 6.814, 5.962], [10.032, 2.442, 10.588], [7.751, 3.126, 6.326], [6.336, 9.262, 16.383], [8.483, 1.171, 12.197], [2.993, 8.326, 13.983], [5.205, 9.097, 12.69], [1.903, 3.441, 7.412], [0.498, 4.983, 11.59], [0.908, 4.65, 6.889], [3.1, 5.063, 12.398], [3.579, 9.237, 12.766], [0.64, 10.018, 6.906], [0.274, 8.526, 6.415], [4.538, 0.976, 7.575], [0.428, 1.125, 10.251], [1.712, 7.989, 5.777], [8.251, 9.105, 12.405], [0.657, 9.082, 15.272], [2.136, 5.785, 22.731], [10.164, 2.33, 20.438], [10.109, 2.29, 22.525], [8.809, 3.772, 19.992], [2.137, 9.286, 22.734], [4.675, 2.276, 20.371], [4.666, 5.706, 20.507], [6.777, 7.905, 17.139], [7.193, 7.535, 19.12], [0.747, 7.654, 20.829], [3.603, 9.284, 24.132], [6.267, 0.541, 23.03], [7.382, 2.292, 22.732], [4.855, 5.79, 22.548], [6.267, 7.539, 23.03], [0.679, 4.08, 20.929], [4.898, 0.538, 24.504], [6.242, 2.252, 18.949], [7.713, 4.041, 24.548], [9.827, 9.27, 20.394], [6.043, 4.036, 20.857], [3.538, 4.068, 20.135], [7.38, 9.291, 22.735], [3.504, 0.592, 20.683], [3.603, 2.284, 24.132], [8.86, 2.289, 24.112], [10.152, 7.54, 24.479], [7.711, 0.542, 24.547], [10.108, 5.789, 22.525], [3.602, 5.784, 24.13], [4.854, 9.29, 22.549], [2.413, 7.518, 17.032], [2.156, 0.567, 19.064], [2.455, 7.534, 24.548], [5.848, 9.247, 19.137], [2.455, 4.035, 24.548], [4.898, 7.536, 24.505], [1.023, 0.535, 23.013], [8.749, 7.493, 20.607], [1.848, 7.674, 18.981], [1.023, 4.034, 23.01], [3.637, 1.938, 18.558], [2.454, 0.534, 24.553], [7.136, 4.244, 18.911], [8.86, 5.788, 24.112], [9.895, 5.741, 20.295], [3.143, 9.311, 18.944], [10.153, 4.036, 24.481], [8.392, 9.24, 18.889], [10.15, 0.539, 24.48], [4.898, 4.038, 24.506], [5.955, 7.481, 20.913], [4.856, 2.291, 22.549], [4.736, 9.448, 16.026], [6.013, 0.562, 20.92], [4.457, 9.197, 20.485], [2.015, 0.23, 16.945], [2.137, 2.283, 22.734], [2.692, 9.095, 15.936], [1.022, 7.536, 23.01], [8.858, 9.289, 24.112], [7.12, 0.329, 19.215], [7.382, 5.79, 22.733], [0.791, 5.907, 18.876], [8.39, 5.866, 18.754], [7.713, 7.539, 24.547], [6.267, 4.04, 23.031], [10.108, 9.289, 22.525], [6.962, 3.768, 16.952], [0.816, 0.493, 20.836], [8.811, 0.775, 20.252], [7.264, 9.353, 15.047], [2.981, 5.83, 14.421], [5.804, 5.8, 18.875], [0.567, 9.321, 18.758], [7.726, 4.797, 15.112], [0.875, 5.11, 14.257], [7.701, 3.568, 11.361], [6.4, 0.242, 13.642], [6.567, 7.631, 11.329], [1.608, 2.77, 13.12], [0.798, 2.184, 18.777], [5.293, 2.029, 16.77], [2.123, 3.984, 18.299], [10.242, 10.397, 16.73], [3.412, 7.259, 20.263], [9.638, 7.784, 14.078]]}, "structure_after_r2SCAN": {"cell_angstrom": [10.5, 10.5, 30.0], "elements": "O Si Si Si O O O Si O O O O O O O Si O O Si Si O O Si O O Si O O Si O Si O Si O Si O O O Si O O O O O Si Si O O O Si O O O O Si O O Si O O O O O Si O Si O Si Si Si O O O O Hf O O O Hf Hf O Hf O Hf Hf O O Hf O O O O Hf O O O O Hf Hf O O O Hf O O Hf O O O O Hf O Hf Hf O O Hf Hf Hf O O O O O O O O O Hf O O Hf Hf Hf Hf O O O O Hf O O O O O Pb O O Pb O O Pb Pb O O Pb Pb Pb O Pb", "tags": "0001010110010101001110110111000101111000000100001001010101111010110001011212121111122222121211121222222211212221121212112122121111212212112221111111111111111111", "positions_angstrom": [[7.743, 0.365, 5.781], [9.655, 6.299, 8.4], [7.18, 1.645, 6.656], [0.35, 6.532, 11.027], [1.966, 5.513, 5.983], [2.89, 3.96, 9.961], [10.245, 7.582, 7.615], [2.783, 8.081, 9.875], [1.622, 0.969, 11.261], [6.762, 8.245, 5.587], [7.498, 1.3, 8.234], [9.905, 10.358, 10.436], [8.402, 5.485, 7.749], [3.104, 0.286, 13.2], [0.429, 5.288, 8.322], [8.574, 10.31, 11.354], [3.124, 0.401, 7.008], [3.268, 7.054, 7.746], [2.531, 1.621, 12.409], [3.767, 4.006, 11.357], [6.952, 5.937, 12.608], [9.973, 4.476, 6.03], [6.571, 4.414, 12.179], [6.384, 0.214, 16.968], [5.882, 6.712, 7.574], [0.681, 4.147, 12.992], [0.156, 7.568, 12.204], [7.273, 10.202, 10.33], [1.796, 0.036, 7.878], [5.55, 1.588, 6.457], [4.544, 6.226, 8.332], [4.267, 7.092, 9.764], [3.195, 3.532, 8.424], [9.515, 6.586, 9.986], [8.984, 2.76, 11.762], [9.676, 3.421, 13.078], [1.609, 7.001, 10.08], [1.057, 1.199, 8.772], [6.973, 10.341, 8.783], [4.412, 6.795, 5.447], [4.245, 4.676, 7.95], [9.366, 8.758, 5.595], [4.045, 2.17, 8.533], [5.331, 4.405, 11.096], [7.913, 9.271, 6.176], [8.308, 4.665, 6.352], [7.144, 5.593, 5.548], [2.264, 9.379, 8.923], [3.817, 2.433, 11.863], [2.872, 6.86, 6.168], [5.365, 10.351, 8.425], [6.361, 3.632, 13.588], [7.734, 9.245, 7.824], [3.024, 8.861, 11.264], [6.051, 6.814, 5.962], [10.044, 2.481, 10.555], [7.751, 3.126, 6.326], [6.031, 9.229, 16.198], [8.462, 1.241, 12.152], [2.827, 8.262, 13.892], [5.12, 9.044, 12.698], [1.903, 3.441, 7.412], [0.526, 4.993, 11.582], [0.908, 4.65, 6.889], [3.136, 5.012, 12.41], [3.502, 9.204, 12.755], [0.64, 10.018, 6.906], [0.274, 8.526, 6.415], [4.538, 0.976, 7.575], [0.409, 1.142, 10.241], [1.712, 7.989, 5.777], [8.223, 9.164, 12.401], [0.409, 9.127, 15.038], [1.712, 5.726, 22.502], [9.756, 2.274, 20.215], [9.685, 2.231, 22.296], [8.408, 3.705, 19.762], [1.712, 9.227, 22.505], [4.272, 2.217, 20.157], [4.258, 5.644, 20.28], [6.398, 7.838, 16.927], [6.793, 7.468, 18.904], [0.35, 7.61, 20.585], [3.178, 9.226, 23.903], [5.842, 0.483, 22.801], [6.958, 2.234, 22.504], [4.43, 5.732, 22.319], [5.842, 7.481, 22.801], [0.275, 4.023, 20.686], [4.473, 0.48, 24.276], [5.835, 2.192, 18.731], [7.288, 3.983, 24.32], [9.428, 9.215, 20.157], [5.637, 3.98, 20.63], [3.13, 4.003, 19.925], [6.955, 9.232, 22.506], [3.095, 0.536, 20.472], [3.178, 2.225, 23.903], [8.435, 2.231, 23.884], [9.727, 7.481, 24.25], [7.287, 0.484, 24.318], [9.683, 5.73, 22.296], [3.177, 5.726, 23.901], [4.43, 9.231, 22.32], [2.059, 7.471, 16.8], [1.762, 0.52, 18.868], [2.03, 7.475, 24.319], [5.443, 9.201, 18.901], [2.03, 3.976, 24.319], [4.473, 7.477, 24.276], [0.598, 0.476, 22.784], [8.35, 7.425, 20.378], [1.437, 7.62, 18.752], [0.598, 3.976, 22.781], [3.251, 1.883, 18.346], [2.03, 0.476, 24.324], [6.731, 4.18, 18.708], [8.435, 5.73, 23.883], [9.491, 5.677, 20.053], [2.738, 9.26, 18.716], [9.728, 3.978, 24.252], [7.985, 9.181, 18.686], [9.726, 0.481, 24.251], [4.473, 3.98, 24.277], [5.536, 7.423, 20.681], [4.431, 2.233, 22.32], [4.437, 9.469, 15.849], [5.599, 0.498, 20.698], [4.062, 9.135, 20.253], [1.678, 0.243, 16.744], [1.713, 2.225, 22.505], [2.394, 9.09, 15.794], [0.597, 7.477, 22.781], [8.434, 9.23, 23.884], [6.727, 0.278, 19.013], [6.957, 5.731, 22.504], [0.378, 5.859, 18.621], [7.989, 5.797, 18.521], [7.288, 7.48, 24.318], [5.842, 3.982, 22.802], [9.683, 9.231, 22.296], [6.584, 3.688, 16.748], [0.412, 0.436, 20.608], [8.418, 0.72, 20.031], [7.023, 9.324, 14.912], [3.005, 5.849, 14.435], [5.402, 5.734, 18.644], [0.161, 9.274, 18.5], [7.559, 4.748, 15.086], [0.926, 5.114, 14.248], [7.762, 3.68, 11.306], [6.295, 0.284, 13.528], [6.49, 7.675, 11.336], [1.615, 2.759, 13.138], [0.396, 2.127, 18.545], [4.878, 1.936, 16.57], [1.718, 3.926, 18.075], [9.933, 10.457, 16.474], [3.006, 7.184, 20.0], [9.495, 7.716, 14.004]]}, "run_times": ["melt and quench of 2 cells with the learned potential PET-MAD, 64 runs (160 atoms): 1,930 to 5,071 s each on 4 vCPUs (AMD EPYC, Intel Xeon).", "r²SCAN relaxation, 128 runs (160 atoms): 90 to 915 s each on 16 vCPUs (AMD EPYC, Intel Xeon).", "HSE06 single point, 4 runs (160 atoms): 415 to 471 s each on 16 vCPUs (AMD EPYC)."]}